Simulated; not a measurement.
{"formula": "Ca2SiSe4", "space_group": "Ama2", "property": "refractive index and optical absorption", "method": {"name": "r²SCAN+rVV10 by independent particles, moved to HSE06's gap, without excitons, local fields, phonons or spin–orbit coupling", "program": "dft", "known_error": "In our tests on 54 crystals with direct gaps over 1.2 eV, it missed the refractive index measured below the gap by 3% on average, while Abbe numbers were about a quarter too high, and absorption near the edge was often only half the measured."}, "notes": ["The onsets share the error of HSE06's gap. In our tests on 150 semiconductors to which it gave 1 to 4 eV, HSE06 missed the measured gap by 0.3 eV on average, and was up to about 1 eV too narrow in ionic ones.", "Coordinates of k are in the reciprocal axes of the conventional cell.", "The remaining notes are on the crystal's structure and ground state.", "The gap in r²SCAN+rVV10 is typically 20 to 30% too narrow, by our tests."], "caution": "The crystal's structure or ground state is in some doubt; see the notes after the results.", "values": {"refractive_index_at_long_wavelengths": 2.37, "electronic_permittivity": 5.64, "refractive_index_at_589_nm": 2.5, "refractive_index_at_589_nm_by_polarisation": {"along a": 2.5, "along b": 2.47, "along c": 2.52}, "birefringence_at_long_wavelengths": 0.049, "birefringence_at_589_nm": 0.054, "abbe_number": 15, "onset_of_direct_absorption_at_1_per_μm_eV": 3.82, "onset_above_band_gap_eV": 0.59, "onset_of_direct_absorption_at_10_per_μm_eV": 4.07, "direct_absorption_at_589_nm_per_μm": 0, "efficiency_of_an_ideal_solar_cell_0.5_μm_thick_by_direct_absorption_percent": 0.3}, "structure": {"cell": {"a": 9.858, "b": 10.199, "c": 7.123}, "sites": [["Ca", "4a", 0, 0, 0], ["Ca", "4b", 0.25, 0.1943, 0.4416], ["Si", "4b", 0.25, 0.2704, 0.958], ["Se", "4b", 0.25, 0.0742, 0.802], ["Se", "4b", 0.25, 0.4324, 0.7368], ["Se", "8c", 0.0618, 0.2766, 0.1411]], "relaxed_in": "r²SCAN+rVV10", "starting_structure": "a calculated one from the Alexandria database"}, "ground_state": {"method": "r²SCAN+rVV10", "program": "dft", "energy_above_hull_meV_per_atom": 26, "magnetic_order": "none"}, "notes_on_the_results": {"notes": ["Every transition is moved up by 0.52 eV, which makes the least direct gap 3.23 eV, as in HSE06. That is also its band gap.", "The transition across r²SCAN+rVV10's least direct gap, at the zone-boundary point k = (0, 1, 0), is forbidden or nearly so: its Kane energy 2|p|²/m is under 0.01 eV. The first transition at that point whose mean Kane energy is 1 eV or more lies 1.27 eV higher.", "Direct absorption that is under 1 per μm, but can still matter in a thick piece, begins at the least direct gap of 3.23 eV.", "The polarisations' onsets lie close together: their spread, from where one reaches 1 per μm to where all do, is 0.08 eV.", "Up to 10 eV, the mean ε₂, smoothed by 0.1 eV, has a peak of 11 at 5.6 eV.", "The remaining notes are on the crystal's structure and ground state.", "Another structure of this formula, one from the Materials Project in space group Pnma, lies 17 meV per atom below the crystal."]}, "run_times": {"this_property": ["HSE06 single point with band energies (14 atoms, 32 k-points, bands at 2 k-points): 26 s on 16 vCPUs (AMD EPYC).", "r²SCAN+rVV10 single point with independent-particle optics (14 atoms, 48 k-points, 24-point k-mesh for the optics, 174 bands, k·p interpolation between the k-points): 80 s on 4 vCPUs (AMD EPYC).", "r²SCAN+rVV10 single point with independent-particle optics (14 atoms, 48 k-points, 1 k-point for the optics, 49 empty bands): 46 s on 4 vCPUs (AMD EPYC).", "Together these used 15 vCPU-minutes."]}}